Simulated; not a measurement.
{"formula": "Bi2O2Te", "space_group": "I4/mmm", "property": "core-level shift in X-ray photoemission", "of": {"line": "Te 3d", "reference": "NiTe₂, in space group 164"}, "method": {"name": "r²SCAN without spin–orbit coupling, with a core electron taken out of one atom in a supercell of 45 atoms, and the valence electrons relaxed (ΔSCF). Our own script subtracts the reference crystal's result", "program": "VASP 6.6.1, with our DFT code and pydefect 0.10.1 for a charged supercell's images", "known_error": "In our tests on 16 lines of oxides with a gap, 11 shifts were 0.4 to 1.5 eV above the measured ones, by 1.1 on average, and the others, which were Ti's and those of the narrow-gap Bi₂O₂Se, were up to 0.8 below them."}, "notes": ["The hole leaves the supercell charged. The screening part includes a correction of +0.16 eV for its periodic images, with the electrons' permittivity of 10.6 to 14.7 that our DFT code gives in r²SCAN.", "Counted from the valence band's top, as the known error's measurements of such crystals are too, a shift tells as much of that top as of the atom's charge. Counted from the Fermi level, as most spectra are, the line would lie higher by up to that top's real distance from the conduction band. The top is r²SCAN's, whose error differs between kinds of state, so a small shift between two crystals with unlike tops may be the functional's.", "If the valence band's top is mainly of the p states of Te, spin–orbit coupling would raise it, and the shift with it, by tenths of an eV.", "A positive shift is a higher binding energy than the reference's. The initial-state part is from the level's depth in the ground state, and the screening part is positive where the hole is screened less well than in the reference. Satellites, vibrations and surfaces are left out.", "The level's depth is from the crystal's own cell, and the screening part from two runs of the supercell with the same settings, with the hole and without. There the hole's atom is a species of its own, and the others may have softer PAW files.", "The reference was calculated at its measured structure.", "The remaining notes are on the crystal's structure and ground state.", "Without spin–orbit coupling, the gap in r²SCAN of a compound of Pb, Bi or Po can be far wider than the real one, as it is in PbTe and Bi₂Te₃.", "With spin–orbit coupling a gap in r²SCAN is usually too narrow, so it needn't be nearer the real one than the gap without."], "structure": {"cell": {"a": 3.989, "c": 12.79}, "sites": [["Bi", "4e", 0, 0, 0.3458], ["O", "4d", 0, 0.5, 0.25], ["Te", "2a", 0, 0, 0]], "relaxed_in": "r²SCAN", "starting_structure": "a calculated one from the Materials Project"}, "values": {"binding_energy_from_the_valence_band_top_eV": 571.68, "binding_energy_shift_eV": -0.94, "initial_state_part_eV": -1.52, "screening_part_eV": 0.58, "counted_from": "the valence band's top", "reference_counted_from": "the Fermi level"}, "ground_state": {"method": "r²SCAN", "program": "our DFT code", "energy_above_hull_meV_per_atom": 0, "magnetic_order": "none"}, "run_times": {"this_property": ["Our DFT code, r²SCAN DFPT permittivity and Born charges with their ground state (5 atoms, 400 k-points, 1,600-point k-mesh for the density and further k-points of its own for the field's response): 28 s on 16 vCPUs (AMD EPYC).", "pydefect, image-charge correction: 2 s on 4 vCPUs (AMD EPYC).", "Its runs, timed or not, include those on its reference."]}}